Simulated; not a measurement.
{"formula": "Lu", "space_group": "P6_3/mmc", "property": "phonon spectrum", "method": {"name": "harmonic phonons by finite displacements in r²SCAN", "program": "The DFT code for the forces and phonopy 4.13 for the interpolation, with our own scripts for the force constants and sums", "known_error": "In our tests on crystals that r²SCAN makes magnetic metals, the highest optical frequency at Γ, without any longitudinal shift, was typically 4% from the measured one and at worst 19% (12 crystals), but it gave a stable ferromagnet (hcp Co) a large imaginary mode in two programs."}, "notes": ["The force constants are from frozen waves at 8 distinct wavevectors, on a superlattice that is at least 11 Å across.", "The electrons are smeared by 0.15 eV, which weakens any anomaly that comes from the Fermi surface.", "The sums over the modes are given whether or not the crystal survives to each temperature, and leave out anharmonicity, thermal expansion, the electrons' part and the spins' part.", "The k-points can move a metal's low modes far: in our tests a denser mesh raised one by half in one metal, and made a large imaginary one real in another.", "The spectrum is that of this magnetic state, and weak moments that the real metal lacks could hide an instability.", "An instability that the Fermi surface causes between the calculated wavevectors could be missed, as could a weak one to a uniform strain.", "The Debye temperature is that of a Debye spectrum with the same mean frequency, and can lie far from the usual one, which rests on the sound waves.", "The dispersion's lines are in the reciprocal axes of the conventional cell, and run from Γ up to the wave that doubles the primitive cell. A point with * is interpolated, which is least sure for the lowest branches, and can make a real mode imaginary.", "The remaining notes are on the crystal's structure and ground state.", "r²SCAN can give a metal moments that are too large, or that the real one lacks, and can choose the wrong order."], "caution": "Some of these results are doubtful; see the notes after them.", "values": {"has_imaginary_modes": false, "highest_frequency_cm-1": 115, "optical_frequencies_at_gamma_cm-1": [74, 74, 108], "frequencies_at_zone_boundary_cm-1": {"A": [51, 51, 51, 51, 81, 81], "M": [65, 67, 92, 102, 106, 113], "L": [80, 80, 86, 86, 114, 114]}, "dispersion_cm-1": {"(ζ, 0, 0)": {"ζ = 0": [0, 0, 0, 74, 74, 108], "ζ = 1/8*": [23, 26, 44, 80, 86, 107], "ζ = 1/4": [46, 47, 79, 92, 102, 104], "ζ = 3/8*": [61, 62, 96, 99, 101, 110], "ζ = 1/2": [65, 67, 92, 102, 106, 113]}, "(ζ, ζ, 0)": {"ζ = 0": [0, 0, 0, 74, 74, 108], "ζ = 1/6*": [55, 59, 79, 97, 102, 105], "ζ = 1/4": [73, 83, 89, 92, 106, 109], "ζ = 1/3*": [85, 85, 94, 94, 104, 106], "ζ = 1/2": [65, 67, 92, 102, 106, 113]}, "(0, 0, ζ)": {"ζ = 0": [0, 0, 0, 74, 74, 108], "ζ = 1/8*": [14, 14, 23, 73, 73, 106], "ζ = 1/4*": [27, 27, 45, 68, 68, 101], "ζ = 3/8*": [40, 40, 61, 61, 65, 93], "ζ = 1/2": [51, 51, 51, 51, 81, 81]}}, "density_of_states": {"bin_width_cm-1": 10, "percent_of_modes": [0, 0, 1, 2, 3, 5, 15, 13, 13, 17, 20, 11]}, "mean_frequency_cm-1": 86, "debye_temperature_of_the_mean_frequency_K": 164, "widest_gap_cm-1": 0, "zero_point_energy_meV_per_atom": 15.9, "vibrational_free_energy_meV_per_atom": {"50 K": 14, "100 K": 6, "200 K": -26, "298 K": -70, "600 K": -251, "1000 K": -551}, "vibrational_entropy_J_per_K_mol_atoms": {"50 K": 9.0, "100 K": 22.3, "200 K": 38.4, "298 K": 48.1, "600 K": 65.4, "1000 K": 78.1}, "isochoric_heat_capacity_J_per_K_mol_atoms": {"50 K": 15.4, "100 K": 21.9, "200 K": 24.1, "298 K": 24.6, "600 K": 24.9, "1000 K": 24.9}, "isochoric_specific_heat_at_298_K_J_per_g_K": 0.14, "mean_on_site_force_constant_N_per_m": {"Lu": 80}, "rms_displacement_along_one_axis_at_298_K_Å": {"Lu": 0.089}, "rms_displacement_along_one_axis_at_0_K_Å": {"Lu": 0.035}, "rms_displacement_by_axis_at_298_K_Å": {"Lu": {"c": 0.091, "perpendicular to c": 0.088}}}, "measured": ["The measured heat capacity is 26.9 J/(K·mol of atoms), at 298 K (quoted by the CRC Handbook of Chemistry and Physics, 2000).", "The measured standard entropy is 51 J/(K·mol of atoms), at 298 K (quoted by the CRC Handbook of Chemistry and Physics, 2000).", "A measured heat capacity is at constant pressure, and so tends to lie above one at constant volume. It also includes any share of the spins and of the conduction electrons.", "A measured entropy includes any share of the spins and of the conduction electrons, and what expansion adds, which a value at a fixed volume leaves out.", "Measured: Debye temperature 166 K (hcp, calorimetric).", "Measured: Debye temperature 166 K (298 K).", "Measured: Debye temperature 183 K (calorimetric, limit T to 0 K).", "Measured: heat capacity 27.1 J/(mol K) (hcp, 293 K).", "Measured: heat capacity 26.86 J/(mol K) (298.15 K).", "Measured: heat capacity 27.1 J/(mol K) (hexagonal, 298 K).", "Measured: standard entropy 51.4 J/(mol K) (hcp (A3), 298 K).", "Measured: standard entropy 50.96 J/(mol K) (hcp, 298.15 K)."], "structure": {"cell": {"a": 3.475, "c": 5.603}, "sites": [["Lu", "2c", "1/3", "2/3", 0.25]], "relaxed_in": "r²SCAN", "starting_structure": "a measured one from the Crystallography Open Database"}, "ground_state": {"method": "r²SCAN", "program": "dft", "energy_above_hull_meV_per_atom": 0, "magnetic_order": "ferromagnetic"}, "notes_on_the_results": {"notes": ["Those differ slightly, which adds to the error of any difference between the runs, and can by itself fail a check.", "The zone's boundary is listed only where a wave doubles the cell. The softest mode there moves the atoms mostly perpendicular to c.", "The spectrum has no gap wider than 6 cm⁻¹.", "The forces are those of its calculated ferromagnetic order at 0 K."]}, "run_times": {"this_property": ["r²SCAN single point (2 atoms, 4,800 k-points, spin-polarised): 43 s on 4 vCPUs (Intel Xeon).", "r²SCAN single point, 7 runs (spin-polarised): from 79 s (2 atoms, 4,800 k-points) to 8.1 min (8 atoms, 1,200 k-points) on 16 vCPUs, summing to 22 min.", "r²SCAN single point, 2 runs (8 atoms, 1,200 k-points, spin-polarised): 20 to 28 min each on 16 vCPUs (Intel Xeon).", "phonopy, phonon spectrum and thermal properties from given force constants (2 atoms): 2 s on 4 vCPUs (AMD EPYC).", "phonopy, phonon density of states from given force constants (2 atoms): 2 s on 4 vCPUs (AMD EPYC).", "phonopy, phonon dispersion from given force constants (2 atoms): 2 s on 4 vCPUs (AMD EPYC).", "Together these used 19 vCPU-hours."]}}